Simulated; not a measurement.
{"formula": "AgCoO2", "space_group": "P6_3/mmc", "property": "relaxed structure and formation energy", "method": {"name": "r²SCAN", "program": "dft", "known_error": "On oxides and halides in our tests, it missed measured formation enthalpies by 0.07 eV per atom and volumes by 1% on average. Its competing phases and elements may have used any of our builds. Put on one zero, their energies agreed within 0.13 meV per atom in nine of ten, but about one magnetic run in fifty ended in another state."}, "notes": ["A learned potential took the relaxation's first steps, and DFT finished it. No distortion of lower symmetry was looked for, except any that an order of spins or orbitals brings, so the crystal may be unstable against one.", "The hull is built from a list of measured and predicted phases of these elements, in the same method. Most of those were relaxed by a learned potential and then loosely by DFT, which in a few left the potential's cell as it was.", "In our tests the cohesive energies of 22 transition metals missed by 0.4 eV per atom on average, and a compound carries its elements' errors in proportion.", "A label such as Ag1 counts that element's sites, in the structure's order.", "The formation energy is relative to fcc Ag, ferromagnetic fcc Co (lower in r²SCAN than its usual form) and O₂ molecules.", "The relaxed crystal is itself among the listed phases, one from the Materials Project.", "r²SCAN puts Cu's and Ag's filled d levels too high, so such a compound's gap is typically 0.8 to 1.5 eV too narrow, and can close."], "caution": "Some of these results are doubtful; see the notes after them.", "values": {"formation_energy_eV_per_atom": -0.997, "energy_above_hull_meV_per_atom": 0, "cohesive_energy_eV_per_atom": 4.32, "band_gap_eV": 1.08, "gap_is_direct": false, "least_direct_gap_eV": 1.31, "density_g_per_cm3": 7.59, "volume_Å3_per_atom": 10.87, "magnetic_order": "none", "dimensions_of_bonding": 3, "is_polar": false, "nearest_neighbours_Å": {"Co–O": 1.91, "Ag–O": 2.12}, "neighbours": {"Ag1": "2 O at 2.12 Å (180° apart) and 6 Ag at 2.86 Å", "Ag2": "2 O at 2.12 Å (180° apart) and 6 Ag at 2.86 Å", "Co": "6 O at 1.91 Å [CoO₆ octahedron, angles 83 to 97°]", "O1": "3 Co at 1.91 Å and 1 Ag at 2.12 Å", "O2": "3 Co at 1.91 Å and 1 Ag at 2.12 Å"}, "shortest_distances_of_other_pairs_Å": {"Co–Co": 2.86, "Ag–Co": 3.49}, "lowest_mixture_of_other_formulas": [{"formula": "Co2O3", "space_group": "R-3c", "share_of_atoms": 0.417, "formation_energy_eV_per_atom": -1.325, "structure_is_by_analogy": true}, {"formula": "Ag2CoO2", "space_group": "R-3m", "share_of_atoms": 0.417, "formation_energy_eV_per_atom": -0.737, "structure_is_by_analogy": true}, {"formula": "AgO", "space_group": "P2_1/c", "share_of_atoms": 0.167, "formation_energy_eV_per_atom": -0.156, "structure_is_from": "the Materials Project"}], "energy_above_that_mixture_meV_per_atom": -112}, "structure": {"cell": {"a": 2.859, "c": 24.565}, "sites": [["Ag", "2a", 0, 0, 0], ["Ag", "2c", "1/3", "2/3", 0.25], ["Co", "4f", "1/3", "2/3", 0.625], ["O", "4e", 0, 0, 0.0861], ["O", "4f", "1/3", "2/3", 0.1639]], "relaxed_in": "r²SCAN", "before_relaxation": {"source": "a calculated one from the Materials Project", "space_group": "P6_3/mmc", "cell": {"a": 3.044, "c": 24.941}, "sites": [["Ag", "2a", 0, 0, 0], ["Ag", "2c", "1/3", "2/3", 0.25], ["Co", "4f", "1/3", "2/3", 0.625], ["O", "4e", 0, 0, 0.0844], ["O", "4f", "1/3", "2/3", 0.1656]]}}, "notes_on_the_results": {"notes": ["Through its 6 O, Co shares edges with 6 Co. That count leaves out Ag.", "Another structure of this formula, one from the Materials Project in space group R-3m, is level with the crystal, and has nearly the same volume.", "No lower state came from starting with parallel or opposed spins.", "The band gap is indirect, from a point near k = (0.29, 0.29, 0) to a point near k = (0.31, 0, 0). The least direct gap lies at a point near k = (0.29, 0, 0). Here k is in the reciprocal axes of the conventional cell."]}, "run_times": {"relaxation_and_ground_state": ["r²SCAN single point, 9 runs: from 4 s (16 atoms, 49 k-points, light settings) to 43 s (16 atoms, 200 k-points, spin-polarised, light settings) on 4 vCPUs, summing to 2.8 min.", "r²SCAN single point (32 atoms, 100 k-points, spin-polarised, light settings): 35 s on 16 vCPUs (AMD EPYC).", "r²SCAN relaxation (16 atoms, 64 k-points, 6 steps): 5 s on 16 vCPUs (AMD EPYC).", "r²SCAN single point with band energies, 2 runs (16 atoms, 64 k-points): 6 s (bands at 28 k-points) and 7 s (bands at 54 k-points) on 4 vCPUs (AMD EPYC).", "Together these used 23 vCPU-minutes."]}}